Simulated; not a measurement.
{"formula": "DyPdBi", "space_group": "F-43m", "property": "point defect", "of": {"defect": "Dy vacancy"}, "method": {"name": "HSE06 supercell at one k-point, with the atoms held where r²SCAN left them after a search in PBEsol, and corrected for its size", "program": "VASP 6.6.1, with our DFT code for the band gap and the permittivities, and pydefect 0.10.1 for the correction", "known_error": "This sort of defect wasn't checked systematically, but donors' levels deeper than 0.1 eV were 0.3 eV from measured ones on average, and anion vacancies' 0.5 eV; those tests had no host whose gap r²SCAN closes."}, "notes": ["Charges from +3 to −3 were calculated, in a supercell of 48 atoms whose images lie 11.5 Å apart. There, at one mean-value k-point, away from Γ, VASP relaxed 17 defect structures with PBEsol, and then, with r²SCAN, the best at each charge that the defect held. A relaxation stops, often at its first step in the second functional, once it is predicted to gain under 4 meV more in the first or 8 meV in the second, and that gain is counted. One that runs out of steps may have up to 50 meV left. The size correction (after Kumagai and Oba) uses a static permittivity of 20, from our DFT code's perturbation theory with r²SCAN. That functional gives this crystal a direct gap of only 0.09 eV, so the permittivity is a rough one, from a coarse k-mesh that avoids the points of high symmetry.", "This method can miss carriers that trap themselves on low-spin Co in its oxides, so it may miss one on Pd here, and a shallow level may in truth be deep.", "A shallow level's depth isn't the hybrid's own, since the model takes its mass and permittivity from the study in r²SCAN.", "The remaining notes are on the crystal's structure and ground state.", "Dy is calculated as trivalent, with its 4f electrons held in the core, so their moment and levels are left out. Its PAW file is pslibrary's, regenerated with an added f projector that was set by agreement with VASP.", "Without spin–orbit coupling, the gap in r²SCAN of a compound of Pb, Bi or Po can be far wider than the real one, as it is in PbTe and Bi₂Te₃.", "The ground state's values with spin–orbit coupling are our DFT code's without it, plus the changes that VASP finds in r²SCAN, since our DFT code can't add it with our PAW files that hold 4f electrons in the core."], "caution": "Some of these results are doubtful; see the notes after them.", "structure": {"cell": {"a": 6.668}, "sites": [["Dy", "4a", 0, 0, 0], ["Pd", "4c", 0.25, 0.25, 0.25], ["Bi", "4b", 0.5, 0.5, 0.5]], "relaxed_in": "r²SCAN", "starting_structure": "a calculated one from the Materials Project"}, "values": {"host_band_gap_eV": 0.24, "stable_charges": [0, -1, -2, -3], "transition_levels": [{"charges": "0/-1", "above_valence_band_eV": 0.0, "below_conduction_band_eV": 0.24, "kind": "shallow acceptor"}, {"charges": "-1/-2", "above_valence_band_eV": 0.03, "below_conduction_band_eV": 0.21, "kind": "shallow acceptor"}, {"charges": "-2/-3", "above_valence_band_eV": 0.08, "below_conduction_band_eV": 0.16, "kind": "shallow acceptor"}]}, "ground_state": {"method": "r²SCAN", "program": "our DFT code", "energy_above_hull_meV_per_atom": 0, "magnetic_order_without_4f_moments": "none"}, "notes_on_the_results": {"notes": ["VASP then ran HSE06 on three of the defect's structures and on the perfect cell, with the atoms held. Those are the states that were stable in r²SCAN or might become so, and the hybrid hasn't tested any other charge. The valence-band top is the perfect cell's highest level, moved by r²SCAN's step from its k-point to the true top, and the gap of 0.2 eV is HSE06's by our DFT code. Spin–orbit coupling is left out, and may narrow that gap by up to about 1 eV. The 4f electrons of Dy are held in the core, so any band edge, level or trapping that they would bring is left out.", "As the Fermi level rises through the gap, the defect's charge goes from 0 to −1, then −2, then −3. (0/−1) is shallow: no deeper state of its hole was found, and a hydrogen-like model with a calculated band mass of 0.25 free-electron masses binds it by under 0.01 eV. (−1/−2) is shallow: no deeper state of its hole was found, and a hydrogen-like model with a calculated band mass of 0.25 free-electron masses binds it by roughly 0.034 eV. (−2/−3) is shallow: no deeper state of its hole was found, and a hydrogen-like model with a calculated band mass of 0.25 free-electron masses binds it by roughly 0.076 eV. No positive state was found to be stable in the gap.", "Counting from the valence-band top, the study from r²SCAN's energies, in the same gap, has (0/−1) shallow, under 0.01 eV from the valence-band top by a hydrogen-like model; (−1/−2) shallow, about 0.034 eV from the valence-band top by a hydrogen-like model; (−2/−3) shallow, about 0.076 eV from the valence-band top by a hydrogen-like model.", "At a charge of −3, its 4 nearest Pd (at first 2.89 Å away) move about 0.1 Å outwards, and its 6 nearest Bi (at first 3.33 Å away) move about 0.1 Å inwards.", "In HSE06 some of the charge is in a band at a charge of −1 and −2, so those are left out.", "These further numbers aren't settled. States at a charge of −1 and −2 aren't counted, since some of the charge is in a band. If they are counted, then by HSE06's own states, at −1, −2 and −3, (−1/−2) lies 0.11 eV inside the valence band, and (−2/−3) lies 0.01 eV inside the valence band. The energy of so spread a hole depends on the cell. At its one k-point, the perfect crystal's highest filled level lies 0.60 eV below the valence-band top, and the hole gains up to 0.11 eV by exchange with itself.", "With so narrow a gap in r²SCAN the bands are far from parabolic, so the band mass is rough, and so is a shallow level's depth."]}, "run_times": {"this_property": ["Our DFT code, r²SCAN single point, 2 runs (3 atoms): 4 s (5×5×5 k-mesh) and 13 s (14×14×14 k-mesh) on 4 vCPUs (AMD EPYC).", "Our DFT code, HSE06 single point (3 atoms, 6×6×6 k-mesh): 9 s on 16 vCPUs (AMD EPYC).", "Our DFT code, HSE06 single point with band energies, 3 runs (3 atoms, 6×6×6 k-mesh, bands at 2 k-points): 20 to 24 s each on 16 vCPUs (AMD EPYC), summing to 65 s.", "Our DFT code, r²SCAN single point with band energies (3 atoms, 6×6×6 k-mesh, bands at 4 k-points): 4 s on 4 vCPUs (AMD EPYC).", "Our DFT code, r²SCAN DFPT permittivity and Born charges with their ground state (3 atoms, 5×5×5 k-mesh): 43 s on 4 vCPUs (AMD EPYC).", "Our DFT code, r²SCAN DFPT Γ-point phonons with their ground state (3 atoms, 5×5×5 k-mesh): 58 s on 4 vCPUs (AMD EPYC).", "pydefect, finite-size charge corrections, 21 runs: 2 to 7 s each on 4 vCPUs, summing to 81 s.", "Its runs, timed or not, include those on the perfect crystal, and the semilocal search for the defect's structures."]}}